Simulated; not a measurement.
{"material": "A monolayer of TiOCl₂, of NbOI₂'s type", "series": ["Monolayers of NbOI₂'s type, with X and Cl: the element X changes", "Monolayers of NbOI₂'s type, with Ti and X: the element X changes"], "method": "Plane-wave PAW DFT in VASP, with static nuclei and a dipole correction, for a free-standing layer. It's relaxed in r²SCAN+rVV10 at 700 eV and 8×6 k-points, and everything is relaxed again in each of r²SCAN, PBEsol and LDA. The polar form's lattice is relaxed. HSE06 gives single points on the r²SCAN+rVV10 structures, at 450 eV and 8×4 k-points. Levels are generalised Kohn–Sham ones, on the mesh and the lines of symmetry, or for HSE06 on its mesh and at the main method's edges and valleys. Spin–orbit coupling is left out unless it's named, and starts with spin were tried in r²SCAN+rVV10. The layer's type of structure is assumed, and it may never have been made in that form. The polar form is tested by shaking it and relaxing it again without symmetry, in one cell. A reversal is the same in every cell, on the polar form's lattice. Its path is a climbing-image elastic band without symmetry, by way of the lowest of several forms that lie midway between the polarities. Any other of those that lies under that band's top gets a band too, and the lowest top, to within 1%, is the barrier. It's tested for a lower way beside it, by its curvatures or, if it's a midway form, by a shake. HSE06's barrier is only the highest of its energies at the summits and wells of r²SCAN+rVV10's path, and not its own saddle's. Real layers switch by nuclei and moving walls, so the barrier gives no coercive field or Curie temperature. The FFT grids are set by hand, so that compared runs share them, and VASP warns wherever one is under its accurate size.", "definitions": "The layer has metal–oxygen chains along x, which halogens bridge along y, in a rectangular cell of 8 atoms. Its polar shift is the metals' along x, from midway between their oxygens. The pairing is the difference between the long and short metal–metal distances along y. The polarisation is the dipole per area, from Berry phases on the straight way from no shift, and the effective charge is a metal's share of that dipole over the shift. The barrier is the top of the path over the polar form, with that form's lattice held.", "known_errors": ["Against measurements, r²SCAN+rVV10's mean absolute error, as a share of their mean, is 0.4% for lattice constants (16 values; 8% in changes between like cases, with 15 of 16 the right way; mark met); 21% for polar displacements in the types of NbOI₂ and CuInP₂S₆ (8 values, mostly too low; 33% in changes between like cases, with 5 of 5 the right way; mark missed); 5% for the metals' pairing in NbOI₂'s type (3 values, mostly too high; 16% in changes between like cases, with 3 of 3 the right way; mark met); and it's right on whether one cell is polar, antipolar or centred for 17 of 17 compounds (mark met). The marks are our own, and were set beforehand. Nearly all those measurements are of bulk crystals, and some at room temperature. They don't include the lattices of SnS, SnSe, GeS or GeSe, on which the methods differ far more.", "Polarisations and barriers weren't checked against measurements. In an early sample of these monolayers, r²SCAN+rVV10's barriers differ from the RPA's by 4.6% (4 cases, mostly above, and 8% at worst). A barrier depends steeply on the lattice. Repeats with other shakes and four times the search found no lower form, and moved the relaxed barriers by up to 0.2 meV a cell in SnS, GeSe and In₂Se₃, and 2.5 meV (0.9%) in CuInP₂S₆.", "In an early sample, Quantum ESPRESSO differs from VASP by 0.1% (2 cases, mostly below, and 0.8% at worst) in the polarisation, and 3.0% (2 cases, and 47% at worst) in the barrier. Each such percentage is the sum of the differences' sizes over the sum of the values'. A later case can differ by more than the sample's worst.", "Band edges and gaps weren't checked against measurements. These methods' gaps, HSE06's included, are usually under a free layer's quasiparticle gap."], "verdict": {"r²SCAN+rVV10": "The polar form is a local minimum.", "r²SCAN": "The polar form is a local minimum.", "PBEsol": "The polar form is a local minimum.", "LDA": "The polar form is a local minimum.", "methods_agree_on_whether_it_has_a_stable_polar_form": "yes", "lower_forms": "Another form, listed below or met on the path of reversal, lies under it by at least 2 meV a cell in r²SCAN+rVV10 and 2 meV a cell in r²SCAN."}, "form_relaxed_from_a_polar_start": {"r²SCAN+rVV10": {"lattice_A": [3.747, 6.94], "thickness_A": 3.36, "polar_shift_A": 0.19, "pairing_A": 0.0}, "r²SCAN": {"lattice_A": [3.764, 6.975], "thickness_A": 3.35, "polar_shift_A": 0.202, "pairing_A": 0.0}, "PBEsol": {"lattice_A": [3.751, 6.904], "thickness_A": 3.34, "polar_shift_A": 0.187, "pairing_A": 0.0}, "LDA": {"lattice_A": [3.698, 6.816], "thickness_A": 3.33, "polar_shift_A": 0.152, "pairing_A": 0.0}, "r²SCAN+rVV10_bonds_A": ["Ti: 1 O at 1.68, 1 O at 2.06, 4 Cl at 2.42"], "polarisation_pC_per_m": {"r²SCAN+rVV10": 214.0, "r²SCAN": 222.0, "PBEsol": 216.0, "LDA": 191.0, "HSE06": 211.0}, "effective_charge_e": {"r²SCAN+rVV10": 9.2, "r²SCAN": 9.0, "PBEsol": 9.4, "LDA": 9.9, "HSE06": 9.0}, "gap_eV": {"r²SCAN+rVV10": 2.38, "r²SCAN": 2.421, "PBEsol": 1.979, "PBEsol with spin–orbit coupling": 1.978, "LDA": 1.799, "HSE06": 3.53}, "valence_and_conduction_edges_against_the_vacuum_above_eV": {"r²SCAN+rVV10": [-8.018, -5.638], "r²SCAN": [-8.043, -5.622], "PBEsol": [-7.594, -5.615], "PBEsol with spin–orbit coupling": [-7.593, -5.614], "LDA": [-7.674, -5.874], "HSE06": [-8.666, -5.136]}, "their_places": {"r²SCAN+rVV10": ["0.50 of the way from Γ to X", "Γ"], "PBEsol with spin–orbit coupling": ["0.50 of the way from Γ to X", "Γ"], "HSE06": ["0.50 of the way from Γ to X", "Γ"]}}, "other_forms'_energies_on_that_lattice_meV_per_cell": {"with no polar shift": {"r²SCAN+rVV10": 221.78, "r²SCAN": 267.6, "PBEsol": 205.6, "LDA": 110.08, "HSE06": 348.91}, "with the cell's two metals shifted opposite ways": {"r²SCAN+rVV10": -2.05, "r²SCAN": -1.94, "PBEsol": 2.68, "LDA": 3.35}, "antipolar, with alternate rows of cells reversed": {"r²SCAN+rVV10": -1.6, "r²SCAN": -1.5, "PBEsol": 0.8, "LDA": 1.1}}, "other_forms'_energies_on_their_own_lattices_meV_per_cell": {"with no polar shift": {"r²SCAN+rVV10": 116.01, "r²SCAN": 134.94, "PBEsol": 103.69, "LDA": 60.42}, "with the cell's two metals shifted opposite ways": {"r²SCAN+rVV10": -2.12, "r²SCAN": -2.02, "PBEsol": 2.69, "LDA": 3.41}}, "reversal_with_the_lattice_held": {"barrier_meV_per_cell": {"r²SCAN+rVV10": 109.5, "r²SCAN": 132.34, "PBEsol": 102.74, "LDA": 55.46, "HSE06": 171.67}, "deeper_well": "In r²SCAN+rVV10 and r²SCAN this path passes through a deeper well, out of which the climb is greater than the barrier.", "methods_agree_that_the_top_is_above_the_polar_form": "yes", "route": {"r²SCAN+rVV10": "By the form with the cell's two metals shifted opposite ways, with a top on each side of that.", "r²SCAN": "By the form with the cell's two metals shifted opposite ways, with a top on each side of that.", "PBEsol": "By the form with the cell's two metals shifted opposite ways, with a top on each side of that.", "LDA": "By the form with the cell's two metals shifted opposite ways, with a top on each side of that."}, "r²SCAN+rVV10_path": {"note": "The second half is the first one's image.", "distance_over_all_atoms_A": [0.0, 0.08, 0.15, 0.23, 0.34, 0.46], "energy_meV_per_cell": [0.0, 9.6, 53.1, 109.5, 27.8, -2.0], "polar_shift_A": [0.19, 0.18, 0.15, 0.1, 0.02, 0.0], "bonds_at_the_top_A": ["Ti: 1 O at 1.68, 1 O at 2.06, 2 Cl at 2.42, 2 Cl at 2.43", "Ti: 2 O at 1.87, 4 Cl at 2.42"], "largest_force_left_at_the_top_eV_per_A": 0.007}}, "other_forms_in_larger_cells": {"search": "The learned potential PET-MAD relaxed 96 shaken starts in cells of 1×1, 2×1 and 1×2, on the polar form's lattice. r²SCAN+rVV10 then roughly relaxed its lowest other forms, which can lead back to one that is listed above.", "r²SCAN+rVV10": [{"space_group_within_0.1_A": "Pmm2", "size_of_its_step_V": 0.0, "thickness_A": 3.36}, {"space_group_within_0.1_A": "Pmma", "size_of_its_step_V": 0.0, "thickness_A": 3.36}]}, "r²SCAN+rVV10_structure_relaxed_from_a_polar_start": {"cell_A": [[3.7471, 0.0, 0.0], [0.0, 6.9404, 0.0], [0.0, 0.0, 18.0]], "fractional_positions": {"Ti": "0.0542 0.7500 0.5000; 0.0542 0.2500 0.5000", "O": "0.5036 0.7500 0.5000; 0.5036 0.2500 0.5000", "Cl": "0.9974 0.0000 0.5934; 0.9974 0.0000 0.4066; 0.9974 0.5000 0.5934; 0.9974 0.5000 0.4066"}}, "run_times": ["r²SCAN+rVV10 relaxation in VASP, 8 runs (8 to 16 atoms): 404 to 1,353 s each on 16 vCPUs (AMD EPYC, Intel Xeon).", "r²SCAN+rVV10 single point and bands in VASP (8 atoms): 390 s on 32 vCPUs (Intel Xeon).", "r²SCAN+rVV10 relaxation in VASP, 4 runs (8 to 16 atoms): 560 to 1,320 s each on 32 vCPUs (AMD EPYC).", "r²SCAN+rVV10 elastic band in VASP, 4 runs (8 atoms): 1,898 to 3,134 s each on 32 vCPUs (AMD EPYC).", "r²SCAN+rVV10 single points in VASP, 3 runs (16 atoms): 418 to 474 s each on 16 vCPUs (AMD EPYC, Intel Xeon).", "r²SCAN+rVV10 Berry phases in VASP (8 atoms): 1,273 s on 32 vCPUs (AMD EPYC).", "r²SCAN relaxation in VASP, 5 runs (8 to 16 atoms): 932 to 2,180 s each on 16 vCPUs (AMD EPYC).", "r²SCAN single point and bands in VASP (8 atoms): 367 s on 32 vCPUs (AMD EPYC).", "r²SCAN relaxation in VASP, 4 runs (8 atoms): 785 to 1,364 s each on 32 vCPUs (AMD EPYC, Intel Xeon).", "r²SCAN elastic band in VASP, 4 runs (8 atoms): 1,894 to 3,197 s each on 32 vCPUs (AMD EPYC).", "r²SCAN single points in VASP, 2 runs (16 atoms): 314 to 409 s each on 16 vCPUs (AMD EPYC, Intel Xeon).", "r²SCAN Berry phases in VASP (8 atoms): 1,041 s on 32 vCPUs (Intel Xeon).", "PBEsol relaxation in VASP, 3 runs (8 atoms): 348 to 1,551 s each on 8 vCPUs (AMD EPYC, Intel Xeon).", "PBEsol single point and bands in VASP (8 atoms): 568 s on 16 vCPUs (AMD EPYC).", "PBEsol single point and bands with spin–orbit coupling in VASP (8 atoms): 1,202 s on 32 vCPUs (Intel Xeon).", "PBEsol relaxation in VASP, 6 runs (8 to 16 atoms): 240 to 999 s each on 16 vCPUs (AMD EPYC, Intel Xeon).", "PBEsol elastic band in VASP, 2 runs (8 atoms): 1,950 to 2,106 s each on 32 vCPUs (AMD EPYC, Intel Xeon).", "PBEsol Berry phases in VASP (8 atoms): 863 s on 16 vCPUs (AMD EPYC).", "LDA relaxation in VASP, 3 runs (8 atoms): 409 to 1,540 s each on 8 vCPUs (AMD EPYC, Intel Xeon).", "LDA single point and bands in VASP (8 atoms): 457 s on 16 vCPUs (AMD EPYC).", "LDA relaxation in VASP, 6 runs (8 to 16 atoms): 194 to 1,442 s each on 16 vCPUs (AMD EPYC, Intel Xeon).", "LDA elastic band in VASP, 2 runs (8 atoms): 1,928 to 2,108 s each on 32 vCPUs (AMD EPYC).", "LDA Berry phases in VASP (8 atoms): 764 s on 16 vCPUs (AMD EPYC).", "HSE06 single point in VASP, 4 runs (8 atoms): 1,276 to 2,760 s each on 32 vCPUs (AMD EPYC, Intel Xeon).", "r²SCAN+rVV10 single points with spin in VASP (8 atoms): 1,126 s on 32 vCPUs (Intel Xeon).", "r²SCAN+rVV10 single points with spin in VASP (8 atoms): 1,426 s on 16 vCPUs (AMD EPYC).", "HSE06 Berry phases in VASP (8 atoms): 2,021 s on 16 vCPUs (AMD EPYC).", "a search for other forms with the learned potential PET-MAD (16 atoms): 125 s on 16 vCPUs (AMD EPYC)."]}